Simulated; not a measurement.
{"formula": "BaGeSe3", "space_group": "C2/m", "property": "electric field gradients and quadrupole couplings", "method": {"name": "r²SCAN+rVV10", "program": "dft", "known_error": "In our tests on 74 crystals, 83 quadrupole couplings of various elements lay typically 10% from the measured ones, and within 25% four times in five, though small ones can be far off."}, "notes": ["The gradients are for atoms at rest. Vzz is the tensor's principal value of largest size. A coupling is the size of eQVzz/h, for the isotope's tabulated quadrupole moment Q (Stone, IAEA, INDC(NDS)-0833, 2021). A site's number counts its element's sites in the structure's order.", "The remaining notes are on the crystal's structure and ground state.", "The gap in r²SCAN+rVV10 is typically 20 to 30% too narrow, by our tests."], "caution": "Some of these results are doubtful; see the notes after them.", "values": {"sites": {"Ba": {"Vzz_1e21_V_per_m2": 7.55, "asymmetry": 0.41, "Vzz_axis": "at 70° to its shortest bond (to Se)", "isotope": "137Ba", "quadrupole_coupling_size_MHz": 43.1, "highest_NQR_line_MHz": 22.1}, "Ge": {"Vzz_1e21_V_per_m2": -5.71, "asymmetry": 0.95, "isotope": "73Ge", "quadrupole_coupling_size_MHz": 27.1, "highest_NQR_line_MHz": 4.17}, "Se1": {"Vzz_1e21_V_per_m2": -35.3, "asymmetry": 0.44}, "Se2": {"Vzz_1e21_V_per_m2": 35.3, "asymmetry": 0.08}}}, "structure": {"cell": {"a": 11.574, "b": 9.648, "c": 5.242, "beta": 92.15}, "sites": [["Ba", "4i", 0.1864, 0, 0.7568], ["Ge", "4g", 0, 0.3323, 0], ["Se", "4i", 0.391, 0, 0.2316], ["Se", "8j", 0.1299, 0.2063, 0.2481]], "relaxed_in": "r²SCAN+rVV10", "starting_structure": "a calculated one from the Alexandria database"}, "ground_state": {"method": "r²SCAN+rVV10", "program": "dft", "energy_above_hull_meV_per_atom": 46, "magnetic_order": "none"}, "notes_on_the_results": {"notes": ["Where the asymmetry is near 1, Vzz's sign and axis say little.", "The remaining notes are on the crystal's structure and ground state.", "The crystal lies 46 meV per atom above another structure of this formula, one built by analogy with a form of BaGeS₃, in space group P2_1/c."]}, "run_times": {"this_property": ["r²SCAN+rVV10 single point with electric field gradients (10 atoms, 128 k-points): 23 s on 4 vCPUs (Intel Xeon)."]}}